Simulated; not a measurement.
{"formula": "SiAs2", "space_group": "Pnma", "property": "band gap", "method": {"name": "HSE06, without phonons or spin–orbit coupling, but for the values that name the coupling", "program": "dft", "known_error": "In our tests on 150 semiconductors to which it gave 1 to 4 eV, HSE06 missed the measured gap by 0.3 eV on average, and was up to about 1 eV too narrow in ionic ones."}, "notes": ["HSE06's band edges were sought on its k-mesh, at points where the ground state's bands lie at or near their edges, and where its own levels pointed to a narrower gap. So a place that symmetry doesn't fix is usually taken from those bands, and is only rough.", "Coordinates of k are in the reciprocal axes of the conventional cell."], "caution": "The crystal's structure or ground state is in some doubt; see the notes after the results.", "structure": {"cell": {"a": 6.855, "b": 3.66, "c": 11.218}, "sites": [["Si", "4c", 0.1464, 0.25, 0.0572], ["As", "4c", 0.0243, 0.25, 0.855], ["As", "4c", 0.4915, 0.25, 0.0759]], "relaxed_in": "r²SCAN+rVV10", "starting_structure": "a calculated one from the Alexandria database"}, "values": {"band_gap_eV": 1.14, "gap_type": "indirect", "valence_top_at": "zone-boundary point k = (0.5, 0, 0.5)", "conduction_bottom_at": "near k = (0.1, 0, 0.34)", "least_direct_gap_eV": 1.28, "least_direct_gap_at": "near k = (0.16, 0, 0.45)", "band_gap_with_spin_orbit_eV": 1.13}, "ground_state": {"method": "r²SCAN+rVV10", "program": "dft", "energy_above_hull_meV_per_atom": 87, "band_gap_eV": 0.84, "magnetic_order": "none"}, "notes_on_the_results": {"notes": ["The gap with spin–orbit coupling is HSE06's, less the 0.01 eV that the coupling takes from the gap in r²SCAN on this structure.", "The remaining notes are on the crystal's structure and ground state.", "The crystal lies 87 meV per atom above another structure of this formula, one from the Materials Project in space group Pbam."]}, "run_times": {"this_property": ["HSE06 single point with band energies (12 atoms, 64 k-points, bands at 3 k-points): 28 s on 16 vCPUs (AMD EPYC).", "r²SCAN single point, 2 runs (12 atoms): 11 s (36 k-points) and 22 s (150 k-points) on 4 vCPUs (Intel Xeon).", "r²SCAN single point with band energies (12 atoms, 36 k-points, bands at 74 k-points): 15 s on 16 vCPUs (Intel Xeon).", "r²SCAN single point with band energies, 2 runs (12 atoms, 36 k-points): 14 s (bands at 36 k-points) and 26 s (bands at 39 k-points) on 4 vCPUs (Intel Xeon).", "r²SCAN+SOC single point with band energies (12 atoms, 36 k-points, with a search for the band edges over many further k-points): 18 s on 16 vCPUs (Intel Xeon).", "Together these used 21 vCPU-minutes.", "Of these, the runs added for a study of the band edges with spin–orbit coupling (methods run: r²SCAN, r²SCAN+SOC) used 14 vCPU-minutes.", "A calculation may also rest on runs that weren't added for it."]}}